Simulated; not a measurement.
{"series": "Ions by the loss of OH from SnH₄₋ₙ(OH)ₙ, in the gas", "what_changes": "the number of H ligands that OH replaces, n", "about": "These values are gathered from the members' own records, and the series may have further members that aren't given here. A pair of members is compared in the methods that have both. The methods disagree on it if two put it in opposite orders, each by more than any stated margin, and it's otherwise too close to tell if one is within that margin. Signs are counted likewise. A percentage is null where the mean size is within the margin. Agreement between methods doesn't show that they're right.", "quantities": [{"quantity": "the threshold at 0 K of dissociative attachment, with the electron on what is lost, in eV", "methods_and_checks": ["A threshold is the least energy that an electron has to bring for the parts at rest, with no barrier or resonance calculated, and a negative one means that the step gives out energy. Single points in PySCF, in a triple-zeta basis with diffuse functions (quadruple zeta for CCSD(T)), on ωB97X-D3(BJ) structures, with a shared spin–orbit shift and, unless the value is vertical, zero-point energy. A member may never have been made. Each ion has the lowest form that any start reached. Other isomers weren't searched for, and may lie lower. Thresholds of attachment aren't checked against measurements."], "members": [{"member": "e⁻ + SnH3(OH) → SnH3 + OH⁻", "ωB97M-V": 2.12, "PBE0-D3(BJ)": 2.12, "r²SCAN-D4": 2.08, "B2GP-PLYP-D3(BJ)": 2.1, "CCSD(T)": 2.11}, {"member": "e⁻ + SnH2(OH)2 → SnH2(OH) + OH⁻", "ωB97M-V": 2.23, "PBE0-D3(BJ)": 2.22, "r²SCAN-D4": 2.17, "B2GP-PLYP-D3(BJ)": 2.21, "CCSD(T)": 2.25}, {"member": "e⁻ + SnH(OH)3 → SnH(OH)2 + OH⁻", "ωB97M-V": 2.19, "PBE0-D3(BJ)": 2.17, "r²SCAN-D4": 2.1, "B2GP-PLYP-D3(BJ)": 2.15, "CCSD(T)": 2.23}, {"member": "e⁻ + Sn(OH)4 → Sn(OH)3 + OH⁻", "ωB97M-V": 2.04, "PBE0-D3(BJ)": 2.02, "r²SCAN-D4": 1.95, "B2GP-PLYP-D3(BJ)": 2.0, "CCSD(T)": 2.11}], "agreement": {"margin": 0.05, "all methods": {"on_each_member's_sign": {"agree": 4, "disagree": 0}, "on_each_pair's_order": {"agree": 3, "disagree": 0, "too_close_to_tell": 3}}, "PBE0-D3(BJ) against ωB97M-V": {"on_each_member's_sign": {"agree": 4, "disagree": 0}, "on_each_pair's_order": {"agree": 4, "disagree": 0, "too_close_to_tell": 2}, "mean_difference": -0.0125, "mean_absolute_difference_as_percent_of_the_mean_size": 0.6, "mean_absolute_difference_in_changes_between_members_as_percent_of_their_mean_size": 10.9}, "r²SCAN-D4 against ωB97M-V": {"on_each_member's_sign": {"agree": 4, "disagree": 0}, "on_each_pair's_order": {"agree": 4, "disagree": 0, "too_close_to_tell": 2}, "mean_difference": -0.07, "mean_absolute_difference_as_percent_of_the_mean_size": 3.3, "mean_absolute_difference_in_changes_between_members_as_percent_of_their_mean_size": 28.1}, "B2GP-PLYP-D3(BJ) against ωB97M-V": {"on_each_member's_sign": {"agree": 4, "disagree": 0}, "on_each_pair's_order": {"agree": 4, "disagree": 0, "too_close_to_tell": 2}, "mean_difference": -0.03, "mean_absolute_difference_as_percent_of_the_mean_size": 1.4, "mean_absolute_difference_in_changes_between_members_as_percent_of_their_mean_size": 12.5}, "CCSD(T) against ωB97M-V": {"on_each_member's_sign": {"agree": 4, "disagree": 0}, "on_each_pair's_order": {"agree": 4, "disagree": 0, "too_close_to_tell": 2}, "mean_difference": 0.03, "mean_absolute_difference_as_percent_of_the_mean_size": 1.6, "mean_absolute_difference_in_changes_between_members_as_percent_of_their_mean_size": 40.6}}}, {"quantity": "the threshold at 0 K of dissociative ionisation, in eV", "methods_and_checks": ["A threshold is the least energy that an electron has to bring for the parts at rest, with no barrier or resonance calculated, and a negative one means that the step gives out energy. Single points in PySCF, in a triple-zeta basis with diffuse functions (quadruple zeta for CCSD(T)), on ωB97X-D3(BJ) structures, with a shared spin–orbit shift and, unless the value is vertical, zero-point energy. A member may never have been made. Each ion has the lowest form that any start reached. Other isomers weren't searched for, and may lie lower. The check that follows covers only the members that are marked as within it. On 16 measured thresholds of dissociative ionisation (of halomethanes, three hydrides and three carbonyls), ωB97M-V is off by a mean of 0.25 eV (2.1%), which passes the limit of 3% that was set beforehand, as do its trends."], "members": [{"member": "e⁻ + SnH3(OH) → SnH3⁺ + OH + 2 e⁻", "ωB97M-V": 11.38, "PBE0-D3(BJ)": 11.33, "r²SCAN-D4": 11.44, "B2GP-PLYP-D3(BJ)": 11.4, "CCSD(T)": 11.51}, {"member": "e⁻ + SnH2(OH)2 → SnH2(OH)⁺ + OH + 2 e⁻", "ωB97M-V": 11.38, "PBE0-D3(BJ)": 11.29, "r²SCAN-D4": 11.36, "B2GP-PLYP-D3(BJ)": 11.38, "CCSD(T)": 11.5}, {"member": "e⁻ + SnH(OH)3 → SnH(OH)2⁺ + OH + 2 e⁻", "ωB97M-V": 11.54, "PBE0-D3(BJ)": 11.42, "r²SCAN-D4": 11.47, "B2GP-PLYP-D3(BJ)": 11.52, "CCSD(T)": 11.64}, {"member": "e⁻ + Sn(OH)4 → Sn(OH)3⁺ + OH + 2 e⁻", "ωB97M-V": 11.81, "PBE0-D3(BJ)": 11.66, "r²SCAN-D4": 11.71, "B2GP-PLYP-D3(BJ)": 11.78, "CCSD(T)": 11.91}], "agreement": {"margin": 0.05, "all methods": {"on_each_member's_sign": {"agree": 4, "disagree": 0}, "on_each_pair's_order": {"agree": 4, "disagree": 0, "too_close_to_tell": 2}}, "PBE0-D3(BJ) against ωB97M-V": {"on_each_member's_sign": {"agree": 4, "disagree": 0}, "on_each_pair's_order": {"agree": 5, "disagree": 0, "too_close_to_tell": 1}, "mean_difference": -0.103, "mean_absolute_difference_as_percent_of_the_mean_size": 0.9, "mean_absolute_difference_in_changes_between_members_as_percent_of_their_mean_size": 22.8}, "r²SCAN-D4 against ωB97M-V": {"on_each_member's_sign": {"agree": 4, "disagree": 0}, "on_each_pair's_order": {"agree": 4, "disagree": 0, "too_close_to_tell": 2}, "mean_difference": -0.0325, "mean_absolute_difference_as_percent_of_the_mean_size": 0.5, "mean_absolute_difference_in_changes_between_members_as_percent_of_their_mean_size": 36.6}, "B2GP-PLYP-D3(BJ) against ωB97M-V": {"on_each_member's_sign": {"agree": 4, "disagree": 0}, "on_each_pair's_order": {"agree": 5, "disagree": 0, "too_close_to_tell": 1}, "mean_difference": -0.0075, "mean_absolute_difference_as_percent_of_the_mean_size": 0.2, "mean_absolute_difference_in_changes_between_members_as_percent_of_their_mean_size": 11.7}, "CCSD(T) against ωB97M-V": {"on_each_member's_sign": {"agree": 4, "disagree": 0}, "on_each_pair's_order": {"agree": 5, "disagree": 0, "too_close_to_tell": 1}, "mean_difference": 0.112, "mean_absolute_difference_as_percent_of_the_mean_size": 1.0, "mean_absolute_difference_in_changes_between_members_as_percent_of_their_mean_size": 7.6}}}, {"quantity": "the threshold at 0 K of dissociative attachment, with the electron on what remains, in eV", "methods_and_checks": ["A threshold is the least energy that an electron has to bring for the parts at rest, with no barrier or resonance calculated, and a negative one means that the step gives out energy. Single points in PySCF, in a triple-zeta basis with diffuse functions (quadruple zeta for CCSD(T)), on ωB97X-D3(BJ) structures, with a shared spin–orbit shift and, unless the value is vertical, zero-point energy. A member may never have been made. Each ion has the lowest form that any start reached. Other isomers weren't searched for, and may lie lower. Thresholds of attachment aren't checked against measurements."], "members": [{"member": "e⁻ + SnH3(OH) → SnH3⁻ + OH", "ωB97M-V": 1.96, "PBE0-D3(BJ)": 1.87, "r²SCAN-D4": 1.85, "B2GP-PLYP-D3(BJ)": 2.02, "CCSD(T)": 2.0}, {"member": "e⁻ + SnH2(OH)2 → SnH2(OH)⁻ + OH", "ωB97M-V": 1.87, "PBE0-D3(BJ)": 1.8, "r²SCAN-D4": 1.8, "B2GP-PLYP-D3(BJ)": 1.9, "CCSD(T)": 1.93}, {"member": "e⁻ + SnH(OH)3 → SnH(OH)2⁻ + OH", "ωB97M-V": 1.51, "PBE0-D3(BJ)": 1.47, "r²SCAN-D4": 1.46, "B2GP-PLYP-D3(BJ)": 1.51, "CCSD(T)": 1.58}, {"member": "e⁻ + Sn(OH)4 → Sn(OH)3⁻ + OH", "ωB97M-V": 0.74, "PBE0-D3(BJ)": 0.73, "r²SCAN-D4": 0.72, "B2GP-PLYP-D3(BJ)": 0.72, "CCSD(T)": 0.84}], "agreement": {"margin": 0.05, "all methods": {"on_each_member's_sign": {"agree": 4, "disagree": 0}, "on_each_pair's_order": {"agree": 5, "disagree": 0, "too_close_to_tell": 1}}, "PBE0-D3(BJ) against ωB97M-V": {"on_each_member's_sign": {"agree": 4, "disagree": 0}, "on_each_pair's_order": {"agree": 6, "disagree": 0}, "mean_difference": -0.0525, "mean_absolute_difference_as_percent_of_the_mean_size": 3.5, "mean_absolute_difference_in_changes_between_members_as_percent_of_their_mean_size": 6.7}, "r²SCAN-D4 against ωB97M-V": {"on_each_member's_sign": {"agree": 4, "disagree": 0}, "on_each_pair's_order": {"agree": 5, "disagree": 0, "too_close_to_tell": 1}, "mean_difference": -0.0625, "mean_absolute_difference_as_percent_of_the_mean_size": 4.1, "mean_absolute_difference_in_changes_between_members_as_percent_of_their_mean_size": 7.2}, "B2GP-PLYP-D3(BJ) against ωB97M-V": {"on_each_member's_sign": {"agree": 4, "disagree": 0}, "on_each_pair's_order": {"agree": 6, "disagree": 0}, "mean_difference": 0.0175, "mean_absolute_difference_as_percent_of_the_mean_size": 1.8, "mean_absolute_difference_in_changes_between_members_as_percent_of_their_mean_size": 6.7}, "CCSD(T) against ωB97M-V": {"on_each_member's_sign": {"agree": 4, "disagree": 0}, "on_each_pair's_order": {"agree": 6, "disagree": 0}, "mean_difference": 0.0675, "mean_absolute_difference_as_percent_of_the_mean_size": 4.4, "mean_absolute_difference_in_changes_between_members_as_percent_of_their_mean_size": 4.7}}}]}